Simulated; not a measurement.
{"formula": "MgZn3Se4", "space_group": "P-43m", "property": "a dopant's or impurity's charge states, levels and formation energy", "of": {"defect": "interstitial Ag"}, "series": ["Guests between the atoms in MgZn3Se4 (P-43m)", "Ag between the atoms in different crystals"], "results": {"r²SCAN": {"method": {"name": "r²SCAN supercell at one k-point, searched from several starting structures in PBEsol, corrected for its size, and set against HSE06's band edges, with the energies of the states that are stable or nearly so from a larger supercell of 96 atoms", "program": "VASP 6.6.1 for the supercells and the alignment of the band edges, and our DFT code for the host's permittivities, gap in HSE06 and competing phases, with our own scripts for the search, the relaxations and the size correction", "known_error": "As it's run here, against 10 measured levels of interstitials (all in Si or Ge), this method was 0.08 eV off on average, or 7% of the gap (18% at worst), where guessing mid-gap is 27% off. Any that it didn't find in the gap (2) count as at its edge. That passed our mark. As it's run here, against 33 measured levels of 4d and 5d metals on a site (21 in Si or Ge), this method was 0.18 eV off on average, or 14% of the gap (35% at worst), and mostly too high, where guessing mid-gap is 26% off. Any that it didn't find in the gap (5) count as at its edge. That passed our mark. The tests of the method as it's run here weren't blind: the calculation, and our rules for which values count, were refined after results on those cases had been seen, though nothing was fitted to them. Formation energies were checked only for 8 interstitial 3d metals in Si, and were 0.43 eV (16%) from measured ones on average, and mostly too low.", "formation_energies": "They are VASP's, all lowered by 0.03 eV, which is our DFT code's difference from it on single points at a charge of +1, each with its own elements. That is because VASP's PAW files here are lighter."}, "values": {"host_band_gap_in_HSE06_eV": 2.64, "stable_charges": [1, 0], "transition_levels": [{"charges": "+1/0", "rests_on": "a hydrogen-like model with r²SCAN's band mass", "above_valence_band_eV": 2.61, "below_conduction_band_eV": 0.03, "kind": "shallow donor"}], "formation_energy_with_fermi_level_at_valence_band_top_eV": {"+1": 0.13, "0": 2.74, "-1": 5.58}, "formation_energy_with_fermi_level_in_mid_gap_eV": 1.45, "growth_for_these_energies": {"favours_the_defect": "most", "chemical_potentials_from_elements_at_0_K_eV": {"Ag": 0.0}, "in_equilibrium_with": ["elemental Ag"]}}, "bader_charges": {"method": "Bader's partition of r²SCAN's density in our DFT code, on VASP's structures and spins, in units of e. They are usually much smaller than formal charges.", "by_the_cell's_charge": {"+1": {"guest": 0.18, "nearest_neighbours": [{"element": "Mg", "count": 2, "mean_charge": 1.65, "in_the_perfect_crystal": 1.64}, {"element": "Zn", "count": 4, "mean_charge": 0.84, "in_the_perfect_crystal": 0.84}, {"element": "Se", "count": 4, "mean_charge": -0.98, "in_the_perfect_crystal": -1.04}]}}}, "second_code": {"method": "Our DFT code repeated the stable states in r²SCAN as single points on VASP's structures and spins, with its own PAW files and its own energies of the elements. It then searched each for a lower electronic state, with the spin free and the atoms held. The structures, the band edges, any change in a larger supercell and any hydrogen-like estimate are taken from the first calculation, so those aren't checked.", "formation_energy_from_the_elements_in_mid_gap": {"VASP_eV": 1.48, "dft_eV": 1.45, "difference_as_percent": -2.0}, "search_by_charge": {"+1": "It found no state more than 0.05 eV lower."}}}, "HSE06": {"method": {"name": "HSE06 supercell at one k-point, with the atoms relaxed from where r²SCAN left them after a search in PBEsol, and corrected for its size, with r²SCAN's changes of energy in a larger supercell of 96 atoms", "program": "Our DFT code, after the semilocal runs in VASP 6.6.1, with our own scripts for the search, the relaxations and the size correction", "known_error": "As it's run here, against 9 measured levels of interstitials (all in Si or Ge), this method was 0.13 eV off on average, or 12% of the gap (28% at worst), where guessing mid-gap is 26% off. Any that it didn't find in the gap (2) count as at its edge. That missed our pass mark, since it lacked over a fifth of the levels. It gave no value for 1 more. As it's run here, against 33 measured levels of 4d and 5d metals on a site (21 in Si or Ge), this method was 0.12 eV off on average, or 10% of the gap (32% at worst), and mostly too high, where guessing mid-gap is 26% off. Any that it didn't find in the gap (6) count as at its edge. That passed our mark. The tests of the method as it's run here weren't blind: the calculation, and our rules for which values count, were refined after results on those cases had been seen, though nothing was fitted to them."}, "values": {"host_band_gap_eV": 2.64, "stable_charges": [1, 0], "transition_levels": [{"charges": "+1/0", "rests_on": "a hydrogen-like model with r²SCAN's band mass", "above_valence_band_eV": 2.61, "below_conduction_band_eV": 0.03, "kind": "shallow donor"}]}}, "DD-RSH-CAM": {"method": {"name": "DD-RSH-CAM supercell at one k-point, with the atoms relaxed from where r²SCAN left them after a search in PBEsol, and corrected for its size, with r²SCAN's changes of energy in a larger supercell of 96 atoms", "program": "Our DFT code, after the semilocal runs in VASP 6.6.1, with our own scripts for the search, the relaxations and the size correction", "known_error": "As it's run here, against 9 measured levels of interstitials (all in Si or Ge), this method was 0.23 eV off on average, or 20% of the gap (54% at worst), and mostly too high, where guessing mid-gap is 26% off. Any that it didn't find in the gap (2) count as at its edge. That missed our pass mark, since it lacked over a fifth of the levels. It gave no value for 1 more. As it's run here, against 31 measured levels of 4d and 5d metals on a site (21 in Si or Ge), this method was 0.17 eV off on average, or 13% of the gap (32% at worst), and mostly too high, where guessing mid-gap is 25% off. Any that it didn't find in the gap (6) count as at its edge. That passed our mark. It gave no value for 2 more. The tests of the method as it's run here weren't blind: the calculation, and our rules for which values count, were refined after results on those cases had been seen, though nothing was fitted to them."}, "values": {"host_band_gap_eV": 3.37, "stable_charges": [1, 0], "transition_levels": [{"charges": "+1/0", "rests_on": "a hydrogen-like model with r²SCAN's band mass", "above_valence_band_eV": 3.34, "below_conduction_band_eV": 0.03, "kind": "shallow donor"}]}}}, "agreement": "The functionals r²SCAN, HSE06 and DD-RSH-CAM agree that this defect can turn positive (a donor level), and that it is stable at a charge of +1 and 0. A level counts here however deep it is, and needn't dope the crystal. The one level that can be compared is (+1/0): r²SCAN, HSE06 and DD-RSH-CAM make it shallow by the same hydrogen-like model, and differ by under 1% of the gap. These results aren't independent: the hybrids start from r²SCAN's structures and spins, or from each other's, and try no other charge, and r²SCAN takes HSE06's band edges.", "formation_energy_from_the_elements_in_mid_gap": {"about": "The guest comes from its element at 0 K, and any atom that it replaces returns to its own, so no compound limits their chemical potentials. The Fermi level is in the middle of HSE06's gap, and each method has its own lowest charge there. The elements have r²SCAN's structures and magnetic orders in each method, but for weak moments and moves worth under 0.05 eV, and any change that r²SCAN found in a larger supercell is added in each. Unless it's noted otherwise, the r²SCAN and rev-vdW-DF2 values are VASP's, shifted by our DFT code's difference from it on single points in r²SCAN. The HSE06 value comes from the same code and supercells as its levels, with no dispersion forces. The rev-vdW-DF2 value comes from single points in VASP on r²SCAN's structures and spins, at each charge within 0.5 eV of the lowest in r²SCAN. HSE06's and rev-vdW-DF2's formation energies haven't been checked against measurements.", "r²SCAN": {"program": "VASP, shifted towards our DFT code", "charge": 1, "energy_eV": 1.45}, "HSE06": {"program": "our DFT code", "charge": 1, "energy_eV": 1.36, "by_charge_with_fermi_level_at_valence_band_top_eV": {"+1": 0.04}}, "rev-vdW-DF2": {"program": "VASP, shifted towards our DFT code", "charge": 1, "energy_eV": 1.43}, "agreement": {"on_the_sign": "they agree", "spread_eV": 0.09, "spread_as_percent_of_the_mean_size": 6}}, "explaining_quantities": {"about": "These are for the first supercell, and the charges that came out stable, except those whose energy is only an estimate. Each functional relaxes from the last one's structure, and stops once it's predicted to gain under 8 meV more (16 in r²SCAN, after its first step), so distances may be a few hundredths of an Å off its own minimum, or still the last one's. One k-point can split bonds that should be equal, by as much as 6% for a soft centre in a narrow gap, and so a splitting of that size doesn't show a real distortion. A guest's move off its site may be false too. Orbitals are Kohn–Sham ones at the supercell's one k-point, which misses the band edges, and count from that functional's own valence-band top with no correction for the cell's charge, so they aren't transition levels. The nearest atoms needn't all be bonded.", "host_band_edges_on_r²SCAN's_structure_with_the_mean_potentials_aligned": {"r²SCAN": {"valence_band_top_eV": 0.0, "conduction_band_bottom_eV": 2.12}, "HSE06": {"valence_band_top_eV": -0.35, "conduction_band_bottom_eV": 2.29}}, "host_static_permittivity_in_r²SCAN_principal_values": [8.8, 8.8, 8.8], "r²SCAN": {"moments_and_shares": "within VASP's atomic spheres", "by_charge": {"+1": {"no_atom_moved_in_this_functional": true, "nearest_atoms_Å": {"Se": [2.61, 2.62, 2.62, 2.62], "Zn": [2.91, 2.91, 2.93, 2.93], "Mg": [2.96, 2.96]}, "largest_move_of_a_host_atom_Å": 0.19, "the_cell's_moment_μB": 0, "highest_filled_orbital": {"eV": -0.39, "percent_on_the_guest": 6}, "lowest_empty_orbital": {"eV": 2.98, "percent_on_the_guest": 20}}}}, "HSE06": {"moments_and_shares": "Hirshfeld's and Voronoi's, in our DFT code", "by_charge": {"+1": {"nearest_atoms_Å": {"Se": [2.61, 2.62, 2.62, 2.62], "Zn": [2.92, 2.93, 2.95, 2.95], "Mg": [2.97, 2.97]}, "largest_move_of_a_host_atom_Å": 0.19, "the_cell's_moment_μB": 0, "highest_filled_orbital": {"eV": -0.41, "percent_on_the_guest": 4}, "lowest_empty_orbital": {"eV": 3.61, "percent_on_the_guest": 16}}}}, "DD-RSH-CAM": {"moments_and_shares": "Hirshfeld's and Voronoi's, in our DFT code", "by_charge": {"+1": {"nearest_atoms_Å": {"Se": [2.61, 2.61, 2.61, 2.61], "Zn": [2.93, 2.94, 2.95, 2.96], "Mg": [2.97, 2.97]}, "largest_move_of_a_host_atom_Å": 0.18, "the_cell's_moment_μB": 0, "highest_filled_orbital": {"eV": -0.41, "percent_on_the_guest": 3}, "lowest_empty_orbital": {"eV": 4.33, "percent_on_the_guest": 16}}}}}, "structure": {"host": {"relaxed_in": "r²SCAN", "relaxed_by": "our DFT code", "cell": {"a": 5.738}, "sites": [["Mg", "1a", 0, 0, 0], ["Zn", "3c", 0, 0.5, 0.5], ["Se", "4e", 0.2562, 0.2562, 0.2562]], "starting_structure": "an ordered model of a disordered alloy, made by putting other elements into a structure from the Materials Project or the Crystallography Open Database and relaxing it with the learned potential PET-OMat"}, "defect_in_r²SCAN": {"supercell_vectors_Å": [[-5.738, -5.738, 5.738], [-5.738, 5.738, 5.738], [-5.738, 0.0, -11.475]], "the_16_nearest_atoms_from_the_guest_by_charge_Å": {"+1": [["Se", 1.49, -1.52, 1.51], ["Se", -1.48, 1.54, 1.52], ["Se", -1.49, -1.52, -1.54], ["Se", 1.47, 1.53, -1.54], ["Zn", 0.0, -2.91, -0.01], ["Zn", 0.02, 0.01, 2.91], ["Zn", 0.0, 2.93, -0.01], ["Zn", -0.03, 0.01, -2.93], ["Mg", -2.96, 0.03, -0.02], ["Mg", 2.96, 0.03, 0.0], ["Se", -1.39, -1.45, 4.27], ["Se", -1.38, -4.28, 1.45], ["Se", 1.41, 1.49, 4.26], ["Se", 1.41, 4.27, 1.45], ["Se", 1.39, -4.28, -1.48], ["Se", 1.39, -1.44, -4.29]]}}}, "notes": {"on all the methods": ["Charges from +3 to −3 were calculated, in a supercell of 48 atoms whose images lie 9.9 Å apart. There, at one mean-value k-point, away from Γ, VASP relaxed 106 defect structures with PBEsol, and then, with r²SCAN, the best at each charge that the defect held. A relaxation stops, often at its first step in the second functional, once it is predicted to gain under 4 meV more in the first or 8 meV in the second (16 after its first step), and that gain is counted. One that runs out of steps may have up to 50 meV left. The size correction (after Kumagai and Oba) uses a static permittivity of 8.8. Of the structures in PBEsol, 64 began from random places, at charges of +1, 0 and −1. An earlier best structure at each such charge was also relaxed further in PBEsol, towards a tolerance of 0.2 meV. Where PBEsol left other forms near the best there, the lowest few were relaxed in r²SCAN too. Last, five in PBEsol began from the best structure of a nearby charge. That stage, with its finds carried to nearby charges, lowered the first supercell's own state by 0.08 eV at 0. Since the first supercell's size can decide between close structures, two more of them, at a charge of +1, were relaxed in r²SCAN in a larger one too. No clearly lower state came of that.", "Only its likeliest places and some random ones were calculated, so a lower one may have been missed.", "A guest that takes a host atom's site, and leaves that atom between the others, can count as this defect too, but the search often misses such forms. The values aren't compared with those of the two as separate defects, which may cost less.", "Only the nearest neighbours are listed, so longer bonds may be left out.", "Every value leaves out spin–orbit coupling, which in r²SCAN narrows the host's gap by 0.12 eV (6%).", "The host was relaxed with its symmetry kept. On a coarser k-mesh that both codes took, VASP's gap with the supercell's PAW files differs from our DFT code's in HSE06 by −0.017 eV (−0.7%), and in DD-RSH-CAM by −0.040 eV (−1.2%).", "DD-RSH-CAM's share of exact exchange comes from the electronic permittivity in r²SCAN, and wasn't made self-consistent. Fitted to the screening in the random-phase approximation on r²SCAN's bands, its inverse range is 1.21 Å⁻¹.", "The search can still miss a lower structure. In 91 settled defects of a random sample, twelve further random starting structures at each charge that they held lowered the least energy at some Fermi level by over 0.1 eV in 11, in r²SCAN's first supercell. The median of those falls was 0.4 eV (17% of the gap), and the largest 1.9 eV. Counting unstable charges too, 27 of 424 states fell by over 0.1 eV. This record's search had one more round than was tested there, and how often that still misses a structure wasn't measured.", "At a charge of 0, the search's last stage replaced its earlier state, for a gain of under 0.5 eV. That earlier state could still be the lower in a larger supercell or a hybrid.", "To scale any error here, 0.1 eV is 3.8% of this crystal's gap in HSE06. The tests and other runs of ours that the methods' notes cite mostly used earlier builds of the programs."], "on r²SCAN": ["Aligned by the mean electrostatic potential, HSE06's valence-band top lies 0.35 eV below r²SCAN's, and its conduction-band bottom 0.17 eV above r²SCAN's, whose gap is 2.12 eV with the supercell's settings. Unless it is said below, a deep level stays put while those edges move, so its depth changes by that edge's shift.", "With r²SCAN, VASP also relaxed the states that are stable or nearly so in a larger supercell, of 96 atoms whose images lie 14.1 Å apart, and corrected them likewise. That changed their energies by −0.01 eV at +1, −0.03 eV at 0 and −0.06 eV at −1. The results include those changes, while the structures are the first cell's. Any other charge takes the change of the nearest one that was repeated. Counting from the valence-band top, the first cell alone gave (+1/0) shallow, about 0.028 eV from the conduction-band bottom by a hydrogen-like model.", "The level (+1/0) is shallow: no deeper state of its electron was found by a search that began in PBEsol, and a hydrogen-like model with a calculated band mass of 0.16 free-electron masses binds it by roughly 0.028 eV. No negative state was found to be stable in the gap (though the crossing (+1/−1) lies only 0.08 eV inside the conduction band).", "At a charge of +1, it has 4 Se at 2.62 Å, 4 Zn at 2.91 to 2.93 Å and 2 Mg at 2.96 Å.", "At a charge of −1 it or the atoms near it can rearrange, but the best such structure that was found misses being stable by 0.19 eV where it comes nearest: it has 2 Se at 2.46 Å and 1 Zn at 2.65 Å, and one Zn atom has moved 1.5 Å away from it.", "Where Ag has a partly filled d or f shell, its levels are less sure, since r²SCAN misplaces such a shell.", "With the Fermi level at the valence-band top, the formation energy is 9.34 eV at a charge of −2 and 12.62 eV at −3. By these runs those charges are never stable, and in a larger cell the defect may not keep them.", "HSE06 often makes so wide a gap too narrow, by a few tenths of an eV or, in the widest, by over 2 eV, so levels may lie further from one edge or both than is given, and one just inside the true gap may be missed. The edges' error also passes into the formation energies of charged states, and of those with a shallow or localised carrier.", "The chemical potentials rest on energies at 0 K in r²SCAN, by our DFT code, of the elements, the host and any competing phases, each relaxed within its symmetry and searched for lower magnetic states in small cells. Those phases were picked from lists of known and predicted crystals by earlier calculations and learned potentials' estimates, so one may have been missed. Unmeasured cells that seem to be only the host with a little of the guest weren't counted."], "on HSE06": ["Our DFT code then relaxed the perfect cell and six of the defect's structures in HSE06, on the same lattice. The perfect cell's atoms hardly moved. The valence-band top and the gap of 2.64 eV are HSE06's by our DFT code for the crystal's own cell, whose atoms were relaxed likewise, but on a k-mesh and with its symmetry kept. That hardly changed the gap.", "At each structure's end our DFT code searched for a lower electronic state, with the net spin free. The atoms were held in that search, so it can miss a state that is lower only once they have moved. For the states that count it found none more than 0.03 eV lower.", "With r²SCAN, VASP also relaxed the states that are stable or nearly so in a larger supercell, of 96 atoms whose images lie 14.1 Å apart, and corrected them likewise. That changed their energies by −0.01 eV at +1, −0.03 eV at 0 and −0.06 eV at −1. HSE06 wasn't run in that cell, and its energies at those charges are given the same changes. Any other charge takes the change of the nearest one that was repeated.", "As the Fermi level rises through the gap, the defect's charge goes from +1 to 0. (+1/0) is shallow: no deeper state of its electron was found, and a hydrogen-like model with a calculated band mass of 0.16 free-electron masses binds it by roughly 0.028 eV. No negative state was found to be stable in the gap (though the crossing (+1/−1) lies only 0.23 eV inside the conduction band).", "Counting from the valence-band top, the study from r²SCAN's energies, in the same gap, has (+1/0) shallow, about 0.028 eV from the conduction-band bottom by a hydrogen-like model.", "At a charge of +1, it has 4 Se at 2.62 Å, 4 Zn at 2.94 Å and 2 Mg at 2.97 Å.", "At a charge of −1 it can rearrange, but the best such structure that was found misses being stable by 0.48 eV where it comes nearest: it has 2 Se at 2.45 Å and 1 Zn at 2.68 Å, and one Zn atom has moved 1.5 Å away from it.", "The defect's own relaxation in HSE06 gained 0.01 eV at +1, 0.02 eV at 0, 0.01 eV at −1, 0.02 eV at −2 and 0.02 eV at −3.", "Where Ag has a partly filled d or f shell, its levels are less sure, since its starting structures and spins come from semilocal functionals, and a hybrid too can misplace such a shell.", "A shallow level's depth isn't the hybrid's own, since the model takes the mass and permittivity that the study in r²SCAN used. HSE06 often makes so wide a gap too narrow, by a few tenths of an eV or, in the widest, by over 2 eV, so levels may lie further from one edge or both than is given, and one just inside the true gap may be missed."], "on DD-RSH-CAM": ["Our DFT code then relaxed the perfect cell and six of the defect's structures in DD-RSH-CAM, on the same lattice. The perfect cell's atoms moved by up to 0.02 Å, which gained 0.03 eV, and the defect's structures were given the same moves beforehand. The valence-band top and the gap of 3.37 eV are DD-RSH-CAM's by our DFT code for the crystal's own cell, whose atoms were relaxed likewise, but on a k-mesh and with its symmetry kept. That widened the gap by 0.01 eV. DD-RSH-CAM's share of exact exchange falls from 100% at short range to 17% at long range, which is the inverse of the crystal's electronic permittivity, and is half way between at 0.4 Å.", "At each structure's end our DFT code searched for a lower electronic state, with the net spin free. The atoms were held in that search, so it can miss a state that is lower only once they have moved. For the states that count it found none more than 0.03 eV lower.", "With r²SCAN, VASP also relaxed the states that are stable or nearly so in a larger supercell, of 96 atoms whose images lie 14.1 Å apart, and corrected them likewise. That changed their energies by −0.01 eV at +1, −0.03 eV at 0 and −0.06 eV at −1. DD-RSH-CAM wasn't run in that cell, and its energies at those charges are given the same changes. Any other charge takes the change of the nearest one that was repeated.", "As the Fermi level rises through the gap, the defect's charge goes from +1 to 0. (+1/0) is shallow: no deeper state of its electron was found, and a hydrogen-like model with a calculated band mass of 0.16 free-electron masses binds it by roughly 0.028 eV. No negative state was found to be stable in the gap (though the crossing (+1/−1) lies only 0.03 eV inside the conduction band).", "Counting from the valence-band top, the study from r²SCAN's energies, in HSE06's gap of 2.6 eV, has (+1/0) shallow, about 0.028 eV from the conduction-band bottom by a hydrogen-like model.", "At a charge of +1, it has 4 Se at 2.61 Å, 4 Zn at 2.94 Å and 2 Mg at 2.97 Å.", "At a charge of −1 it can rearrange, but the best such structure that was found misses being stable by 0.09 eV where it comes nearest: it has 2 Se at 2.46 Å and 1 Zn at 2.68 Å, and one Zn atom has moved 1.5 Å away from it.", "The defect's own relaxation in DD-RSH-CAM gained 0.01 eV at +1, 0.04 eV at 0, 0.03 eV at −1, 0.06 eV at −2 and 0.06 eV at −3.", "Where Ag has a partly filled d or f shell, its levels are less sure, since its starting structures and spins come from semilocal functionals, and a hybrid too can misplace such a shell.", "A shallow level's depth isn't the hybrid's own, since the model takes the mass and permittivity that the study in r²SCAN used."]}, "run_times": ["HSE06 single point, with a search for lower states, in our DFT code (48 atoms): 203 s on 8 vCPUs (Intel Xeon).", "HSE06 relaxation, with a search for lower states, in our DFT code, 7 runs (48 to 49 atoms): 72 to 384 s each on 8 vCPUs (AMD EPYC, Intel Xeon).", "HSE06 band edges of the host in our DFT code, 2 runs (8 atoms): 8 to 10 s each on 16 vCPUs (AMD EPYC).", "HSE06 relaxation of the host's own cell in our DFT code (8 atoms): 14 s on 8 vCPUs (AMD EPYC).", "DD-RSH-CAM single point, with a search for lower states, in our DFT code (48 atoms): 267 s on 8 vCPUs (AMD EPYC).", "DD-RSH-CAM relaxation, with a search for lower states, in our DFT code, 7 runs (48 to 49 atoms): 170 to 854 s each on 8 vCPUs (AMD EPYC, Intel Xeon).", "DD-RSH-CAM band edges of the host in our DFT code, 2 runs (8 atoms): 12 to 16 s each on 16 vCPUs (AMD EPYC).", "DD-RSH-CAM relaxation of the host's own cell in our DFT code (8 atoms): 32 s on 8 vCPUs (Intel Xeon).", "HSE06 single point of a reference in our DFT code (1 atoms): 9 s on 8 vCPUs (AMD EPYC).", "r²SCAN single point, with a search for lower states, in our DFT code, 2 runs (48 to 49 atoms): 39 to 40 s each on 8 vCPUs (AMD EPYC).", "r²SCAN single point of a reference in our DFT code (1 atoms): 4 s on 8 vCPUs (AMD EPYC)."]}